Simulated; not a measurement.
{"material": "amorphous Si₉₂Zr₈ oxynitride with 17% N", "nominal_atomic_percent": {"N": 11.02, "O": 53.81, "Si": 32.36, "Zr": 2.81}, "how_its_cells_were_made": "The learned potential PET-MAD-S 1.6 cooled 6 melts of about 100 atoms (starting temperature 4100 to 4500 K) at 89 to 99 K/ps, with its pressure corrected to DFT's, to 45% of their starting temperature, and then to 300 K in a few ps. VASP, in r²SCAN+rVV10 without spin, then relaxed each glass's atoms and volume at 0 K. Springs kept the hot anions from pairing. So fast a quench leaves more disorder than a real glass has, and the composition may really crystallise or unmix.", "cell": "Number 1 of 6. One cell's values scatter about the glass's.", "atoms_in_the_cell": {"N": 12, "O": 56, "Si": 34, "Zr": 3}, "structure": {"method": "A learned potential's quench, last relaxed in r²SCAN+rVV10 by our DFT code.", "cubic_cell_side_angstrom": 11.41, "positions_angstrom": {"N": [[6.83, 9.45, 7.13], [1.95, 9.83, 10.89], [11.1, 2.94, 8.4], [3.99, 4.89, 9.35], [8.45, 9.07, 8.89], [0.41, 9.02, 1.61], [11.25, 9.53, 8.79], [9.76, 8.3, 6.61], [7.59, 6.89, 6.46], [8.4, 2.74, 9.51], [7.04, 0.22, 8.99], [10.02, 5.14, 7.95]], "O": [[2.39, 6.74, 5.05], [5.3, 3.53, 2.86], [6.76, 4.26, 11.34], [1.25, 0.36, 1.54], [9.26, 1.09, 7.55], [11.18, 6.51, 5.0], [8.98, 8.65, 2.21], [5.62, 9.49, 1.87], [10.64, 7.0, 0.89], [5.79, 2.01, 7.4], [9.79, 4.84, 10.54], [7.14, 3.43, 5.68], [3.67, 5.39, 3.23], [5.89, 5.86, 1.87], [4.38, 10.16, 6.37], [5.84, 9.28, 9.74], [0.93, 7.68, 7.06], [8.28, 11.24, 3.08], [6.09, 6.97, 11.02], [6.63, 4.51, 8.76], [0.96, 0.49, 9.3], [0.14, 2.36, 11.0], [1.18, 2.57, 2.79], [9.74, 3.08, 5.9], [8.84, 5.02, 4.51], [10.58, 4.59, 1.55], [2.25, 2.75, 9.39], [5.21, 5.22, 6.74], [1.11, 5.04, 6.69], [9.52, 0.03, 9.87], [4.83, 2.15, 4.99], [6.11, 1.14, 2.89], [9.84, 9.33, 11.19], [0.46, 10.1, 6.13], [1.44, 0.25, 4.18], [3.7, 7.87, 9.68], [8.44, 2.45, 3.62], [5.08, 7.69, 5.88], [5.71, 2.25, 9.97], [2.96, 10.08, 2.03], [2.49, 0.45, 6.57], [3.48, 1.42, 2.81], [3.75, 8.08, 0.73], [2.45, 9.94, 8.28], [7.11, 0.92, 5.28], [1.15, 5.05, 9.31], [1.57, 7.18, 11.24], [0.13, 1.3, 6.19], [3.81, 8.02, 3.3], [8.28, 6.11, 0.86], [2.23, 4.28, 0.11], [6.36, 9.48, 4.56], [4.32, 0.27, 8.59], [6.05, 5.74, 4.4], [5.71, 6.88, 8.51], [1.58, 6.65, 2.48]], "Si": [[5.64, 1.17, 8.76], [7.53, 1.09, 3.7], [1.07, 6.52, 5.92], [1.59, 10.24, 1.14], [8.54, 3.51, 4.86], [5.33, 7.73, 9.8], [10.39, 2.07, 6.96], [6.82, 3.44, 9.94], [6.19, 2.14, 5.88], [0.81, 2.06, 9.56], [2.75, 8.26, 10.88], [9.61, 3.97, 9.16], [11.26, 8.91, 7.12], [5.26, 5.11, 3.15], [5.62, 9.2, 5.99], [1.29, 10.31, 9.35], [0.87, 7.38, 1.26], [2.86, 6.73, 3.53], [6.03, 6.36, 5.92], [10.18, 8.7, 1.18], [6.7, 5.78, 0.51], [9.77, 9.81, 9.62], [9.74, 5.53, 0.59], [2.57, 4.33, 9.88], [4.12, 8.96, 2.02], [8.19, 8.37, 7.22], [3.45, 10.9, 7.45], [6.97, 9.92, 8.76], [8.56, 1.04, 9.03], [1.87, 1.12, 2.89], [4.85, 2.06, 3.36], [1.13, 0.11, 5.76], [5.22, 5.3, 8.37], [0.27, 4.69, 8.02]], "Zr": [[0.76, 3.47, 1.09], [7.3, 9.55, 2.9], [9.5, 6.14, 6.08]]}}, "density": {"method": "The volume that VASP's r²SCAN+rVV10 gave after the learned potential's quench.", "known_error": "It was 4% from the measured density (root mean square) in 45 oxide glasses and dense films.", "g_per_cm3": 2.56}, "thermal_conductivity": {"method": "Calculated by the harmonic theory of Allen and Feldman, in r²SCAN+rVV10 without spin, by our plane-wave PAW DFT code. That relaxed the cell's atoms again at its volume, to 0.003 eV/Å, and found its force constants by perturbation theory, at 500 eV and Γ. They were interpolated to 4×4×4 wavevectors, with the long-ranged forces of the Born charges. A mode's diffusivity sums its couplings to the others by the heat flux, and we gave that sum's delta function a Gaussian's standard deviation of 1.5 meV, which is four spacings of the lower half of the modes. The modes have Bose–Einstein statistics, and the structure is frozen at every temperature. Anharmonicity, the long free paths of sound waves, any electrons' heat and a film's interfaces are left out.", "known_error": "It usually reads low, and it failed its check on films. For about 55 bulk oxide glasses at room temperature, it gave a median 0.8 of the measured value, and 0.65 to 1.1 for eight in ten. About a quarter of those were measured as diffusivities, which we multiplied by our own heat capacities. For 19 oxide and nitride films the median was 0.8 too, but that range was 0.5 to 1.6, and it predicted the changes between one laboratory's films no better than assuming none. In–Zn and In–Ga–Zn oxides read 0.45 to 0.75, and no oxide of Hf or Zr could be checked. Other temperatures are nearly unchecked, and the cold values can be much lower still, as Si₃N₄'s was at 100 K.", "at_300_k_w_per_m_k": 0.821, "along_x_y_and_z_at_300_k_w_per_m_k": [0.935, 0.808, 0.72], "by_temperature_w_per_m_k": {"100 K": 0.394, "150 K": 0.557, "200 K": 0.672, "250 K": 0.756, "300 K": 0.821, "400 K": 0.911, "500 K": 0.968, "600 K": 1.01}}, "dielectric_response": {"method": "Perturbation theory in r²SCAN+rVV10 by our DFT code, on a shifted 2×2×2 mesh, with the ions' part from the harmonic modes at Γ. One soft mode can dominate that part in a cell.", "known_error": "These weren't themselves checked against measurements. In 356 oxide cells both constants were a median 2% above those of a method in VASP, whose static constant erred by about 25% against measured oxides. That one was 1.6 to 1.8 times too high for five of nine films with much La or Zr, and only 0.4 to 0.6 of the four highest measured constants, those of Nb₂O₅, SrTa₂O₆, LaLuO₃ and a bismuth borate.", "electronic_dielectric_constant": 2.56, "static_dielectric_constant": 4.91, "mean_born_charges_e": {"N": -2.07, "O": -1.73, "Si": 3.22, "Zr": 4.04}}, "run_times": ["r²SCAN+rVV10 relaxation, perturbation theory with a field and Allen–Feldman sums in our DFT code (105 atoms): 483 s on 16 vCPUs (AMD EPYC)."]}